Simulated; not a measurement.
{"formula": "ErAgW2O8", "space_group": "C2/m", "property": "electric field gradients and quadrupole couplings", "method": {"name": "r²SCAN", "program": "our DFT code", "known_error": "In our tests on 74 crystals, 83 quadrupole couplings of various elements lay typically 10% from the measured ones, and within 25% four times in five, though small ones can be far off."}, "notes": ["The gradients are for atoms at rest. Vzz is the tensor's principal value of largest size. A coupling is the size of eQVzz/h, for the isotope's tabulated quadrupole moment Q (Stone, IAEA, INDC(NDS)-0833, 2021). A site's number counts its element's sites in the structure's order.", "Spin–orbit coupling is left out, which can move the gradients at and beside W. In our tests it moved some heavy elements' by next to nothing, and Bi's in Bi₂Se₃ by over half.", "We haven't compared a gradient at W1 and W2 with measurement, so the known error doesn't cover it.", "Any hyperfine field from the 4f moments of Er is left out.", "The remaining notes are on the crystal's structure and ground state.", "Er is calculated as trivalent, with its 4f electrons held in the core, so their moment and levels are left out. Its PAW file is pslibrary's, regenerated with an added f projector that was set by agreement with VASP.", "r²SCAN puts Cu's and Ag's filled d levels too high, so such a compound's gap is typically 0.8 to 1.5 eV too narrow, and can close.", "With spin–orbit coupling a gap in r²SCAN is usually too narrow, so it needn't be nearer the real one than the gap without.", "The ground state's values with spin–orbit coupling are our DFT code's without it, plus the changes that VASP finds in r²SCAN, since our DFT code can't add it with our PAW files that hold 4f electrons in the core."], "caution": "Some of these results are doubtful; see the notes after them.", "values": {"sites": {"Ag": {"Vzz_1e21_V_per_m2": -7.96, "asymmetry": 0.41}, "Er": {"Vzz_1e21_V_per_m2": null}, "W1": {"Vzz_1e21_V_per_m2": 23.4, "asymmetry": 0.82}, "W2": {"Vzz_1e21_V_per_m2": 20.1, "asymmetry": 0.32}, "O1": {"Vzz_1e21_V_per_m2": 3.6, "asymmetry": 0.56, "Vzz_axis": "at 25° to its shortest bond (to W)", "isotope": "17O", "quadrupole_coupling_size_MHz": 2.23, "highest_NQR_line_MHz": 0.634}, "O2": {"Vzz_1e21_V_per_m2": -2.72, "asymmetry": 0.63, "Vzz_axis": "at 85° to its shortest bond (to W)", "isotope": "17O", "quadrupole_coupling_size_MHz": 1.69, "highest_NQR_line_MHz": 0.474}, "O3": {"Vzz_1e21_V_per_m2": -0.76, "asymmetry": 0.69, "Vzz_axis": "at 56° to its shortest bond (to W)", "isotope": "17O", "quadrupole_coupling_size_MHz": 0.469, "highest_NQR_line_MHz": 0.131}, "O4": {"Vzz_1e21_V_per_m2": 2.17, "asymmetry": 0.49, "Vzz_axis": "at 90° to its shortest bond (to W)", "isotope": "17O", "quadrupole_coupling_size_MHz": 1.34, "highest_NQR_line_MHz": 0.386}, "O5": {"Vzz_1e21_V_per_m2": -3.77, "asymmetry": 0.52, "Vzz_axis": "at 73° to its shortest bond (to W)", "isotope": "17O", "quadrupole_coupling_size_MHz": 2.33, "highest_NQR_line_MHz": 0.668}}}, "structure": {"cell": {"a": 9.808, "b": 10.652, "c": 7.18, "beta": 126.99}, "sites": [["Ag", "4i", 0.1818, 0, 0.5169], ["Er", "4g", 0, 0.193, 0], ["W", "4h", 0, 0.3325, 0.5], ["W", "4i", 0.2938, 0, 0.0305], ["O", "4i", 0.0591, 0, 0.8686], ["O", "4i", 0.4774, 0, 0.6617], ["O", "8j", 0.0477, 0.2324, 0.3495], ["O", "8j", 0.1697, 0.3691, 0.088], ["O", "8j", 0.2266, 0.3747, 0.7537]], "relaxed_in": "r²SCAN", "starting_structure": "a measured one from the Crystallography Open Database"}, "ground_state": {"method": "r²SCAN", "program": "our DFT code", "energy_above_hull_meV_per_atom": 0, "magnetic_order_without_4f_moments": "none"}, "notes_on_the_results": {"notes": ["In 10²¹ V/m², Vzz comes out as −11.7 (asymmetry 0.28) at Er. That isn't given as a value, since the 4f electrons are frozen as a round shell, which leaves out their own gradient.", "By Löwdin's projections, O1's p orbital along the axis of Vzz holds 1.58 electrons, and the two across it 1.67 each on average; O2's p orbital along the axis of Vzz holds 1.72 electrons, and the two across it 1.65 each on average; O5's p orbital along the axis of Vzz holds 1.72 electrons, and the two across it 1.62 each on average. These counts move charge from anions to cations, so they compare only between sites with like neighbours, and to about 0.03 electron. In our tests an imbalance of under 0.2 electron followed the gradient poorly.", "Where the asymmetry is near 1, Vzz's sign and axis say little.", "The remaining notes are on the crystal's structure and ground state.", "The ground state's band edges weren't searched for again with spin–orbit coupling, so its gap with that may be too wide."]}, "run_times": {"this_property": ["Our DFT code, r²SCAN single point with electric field gradients (24 atoms, 150 k-points): 15 s on 16 vCPUs (AMD EPYC).", "Our DFT code, r²SCAN single point (24 atoms, 150 k-points): 22 s on 16 vCPUs (AMD EPYC).", "Together these used 9.9 vCPU-minutes."]}}